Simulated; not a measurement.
{"formula": "HgBeS2", "space_group": "Pna2_1", "property": "band gap", "method": {"name": "HSE06, without phonons or spin–orbit coupling, but for the values that name the coupling", "program": "dft", "known_error": "In our tests on 150 semiconductors to which it gave 1 to 4 eV, HSE06 missed the measured gap by 0.3 eV on average, and was up to about 1 eV too narrow in ionic ones."}, "notes": ["The change that spin–orbit coupling makes to the gap is from HSE06 made self-consistent with it."], "values": {"band_gap_eV": 2.58, "gap_type": "direct", "valence_top_at": "Γ", "conduction_bottom_at": "Γ", "least_direct_gap_eV": 2.58, "band_gap_with_spin_orbit_eV": 2.56, "least_direct_gap_with_spin_orbit_eV": 2.56}, "structure": {"cell": {"a": 6.446, "b": 7.65, "c": 6.249}, "sites": [["Hg", "4a", 0.0867, 0.1249, 0], ["Be", "4a", 0.0701, 0.6254, 0.0065], ["S", "4a", 0.0507, 0.5936, 0.6683], ["S", "4a", 0.1122, 0.1553, 0.5956]], "relaxed_in": "r²SCAN", "starting_structure": "a calculated one from the Alexandria database"}, "ground_state": {"method": "r²SCAN", "program": "dft", "energy_above_hull_meV_per_atom": 44, "band_gap_eV": 1.97, "band_gap_with_spin_orbit_eV": 1.97, "magnetic_order": "none"}, "run_times": {"this_property": ["HSE06 single point with band energies (16 atoms, 36 k-points, bands at 3 k-points): 28 s on 16 vCPUs (AMD EPYC).", "HSE06 single point (16 atoms, 3×3×3 k-mesh): 16 s on 16 vCPUs (AMD EPYC).", "HSE06+SOC single point (16 atoms, 3×3×3 k-mesh): 67 s on 16 vCPUs (AMD EPYC).", "Together these used 30 vCPU-minutes."]}}